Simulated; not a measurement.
{"formula": "CaNiFeO(PO4)2", "space_group": "Pnma", "property": "band gap", "method": {"name": "HSE06, without phonons or spin–orbit coupling", "program": "dft", "known_error": "In our tests on 44 magnetic insulators of 3d metals, HSE06 missed the measured gap, mostly an edge of absorption, by 0.7 eV on average, and was usually too wide."}, "notes": ["The least direct gap is taken within one spin.", "HSE06's band edges were sought on its k-mesh, at points where the ground state's bands lie at or near their edges, and where its own levels pointed to a narrower gap. So a place that symmetry doesn't fix is usually taken from those bands, and is only rough.", "Coordinates of k are in the reciprocal axes of the conventional cell.", "The remaining notes are on the crystal's structure and ground state.", "r²SCAN+U can choose the wrong magnetic order, or give one to a crystal that really has none."], "caution": "The crystal's structure or ground state is in some doubt; see the notes after the results.", "structure": {"cell": {"a": 13.875, "b": 6.52, "c": 7.273}, "sites": [["Ca", "4c", 0.2141, 0.25, 0.1205], ["Ni", "4a", 0, 0, 0], ["Fe", "4c", 0.1172, 0.25, 0.6572], ["P", "4c", 0.3055, 0.25, 0.6078], ["P", "4c", 0.4356, 0.25, 0.1438], ["O", "4c", 0.0026, 0.25, 0.5211], ["O", "4c", 0.0575, 0.25, 0.8687], ["O", "4c", 0.2221, 0.25, 0.4622], ["O", "4c", 0.2445, 0.25, 0.7878], ["O", "4c", 0.496, 0.25, 0.3218], ["O", "8d", 0.1343, 0.5563, 0.0953], ["O", "8d", 0.1331, 0.5643, 0.6409]], "relaxed_in": "r²SCAN+U (U = 2.4 eV on Ni and 2.5 eV on Fe)", "starting_structure": "a calculated one from the Materials Project"}, "values": {"band_gap_eV": 1.72, "gap_type": "indirect", "valence_top_at": "near k = (0.12, 0.49, 0.26)", "conduction_bottom_at": "zone-boundary point k = (0.5, 0, 0.5)", "least_direct_gap_eV": 1.81, "least_direct_gap_at": "zone-boundary point k = (0.5, 0, 0.5)", "sizes_of_the_largest_moments_within_atomic_spheres_μB": {"Fe": 3.38, "Ni": 1.73}}, "ground_state": {"method": "r²SCAN+U", "program": "dft", "energy_above_hull_meV_per_atom": 45, "band_gap_eV": 0.71, "magnetic_order": "ferrimagnetic", "kind_of_order_is_decided_in_this_method": false}, "notes_on_the_results": {"notes": ["Both edges belong to the majority spin.", "The remaining notes are on the crystal's structure and ground state.", "The magnetic order is undecided, since the runs disagree on how the lowest states rank.", "In its magnetic order, a distortion shifts atoms by up to 0.03 Å, which is averaged out in the structure that is given."]}, "run_times": {"this_property": ["HSE06 single point with band energies (56 atoms, 18 k-points, bands at 8 k-points, spin-polarised): 1.9 min on 32 vCPUs (Intel Xeon)."]}}